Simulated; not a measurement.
{"fragment": "H", "formula": "H", "covered_by": "Al*, 21 in the cell, or 15.3 a nm²", "face": "γ-TiAl(110)", "about": "Part of a network of reactions for the thermal atomic layer deposition of TiAl on itself. The slab was cut from the crystal at rev-vdW-DF2's lattice (a = 2.808, c = 4.064 Å), and is 8.4 Å thick, with its lowest 57% of atoms held and Al outermost. Its indices are those of the usual four-atom cell, whose a is √2 times that one. In rev-vdW-DF2 it had the lowest surface energy, by only 1 to 3%, of 8 endings of 5 low-index faces that aren't polar, each in its smallest cell, at chemical potentials midway between those of the film's equilibria with its two neighbouring solids. In rev-vdW-DF2's tests of this slab with Cl, CO and an adatom, a finer k-mesh than the energies' moved an energy of adsorption by up to 0.02 eV (1.3%), a wider cell (where the site was the same) by 0.02 eV (1.4%), and more held layers by 0.09 eV (6.0%), where the percentages are of those energies' mean size. The film is taken to be this form of the crystal, though it may grow in another, or be amorphous. The clean slab has no moment in rev-vdW-DF2, but r²SCAN+rVV10 has a magnetic state that is 5 meV an atom lower, which isn't used.", "method": "Plane-wave PAW DFT in our DFT code. rev-vdW-DF2 made the structures and vibrations, from starts that learned potentials proposed, and r²SCAN+rVV10, optB88-vdW and RPBE are single points on those structures. optB88-vdW is close kin to rev-vdW-DF2, so their agreement shows little. RPBE has no dispersion, so it binds large fragments too weakly, to the slab and to each other. A star marks what is adsorbed. Energies are electronic, with no zero-point energy unless they say so. PET-MAD ran with D3 dispersion. The slab is Al48Ti36, with its lowest 48 atoms held, in a cell of 1.37 nm² by 25 Å, with a dipole correction. Its k-mesh is 2×2 shifted for structures and 3×3 for energies, which are extrapolated from a Gaussian smearing of 0.2 eV. Each energy had a search for lower electronic states. rev-vdW-DF2's also tested for a magnet, and the other methods have spin only where it found one. In a bond or a structure the slab's atoms are marked (s) and the layer's (l), and z is from the slab's highest atom under the layer alone. Atoms count as bonded within 1.22 times the sum of their covalent radii plus 0.1 Å, and hollows of different stacking aren't told apart. Wavenumbers are with the slab held still, so by the reduced mass the stretch of a bond to one of its atoms is too low, by up to about half where that atom is much the lighter. The layer is held still too, so the stretch of a heavy atom's bond to one of its light atoms can be several times too low. The layer serves as the surface. Its atoms stay near their places in the lowest arrangement found in which all touch the slab, and none of the slab's moves by over about 1.8 Å. Each energy is taken against that layer alone. Whatever the equation names is added to the whole layer. Whether such a layer would form, or last at a process's temperature, isn't tested here.", "the_layer_alone_in_rev-vdW-DF2": {"copies_by_their_bonds": {"Al to 4 Al and 1 Ti": 12, "Al to 1 Al": 9}, "contacts_of_bonding_length_between_copies": {"Al–Al": 56}}, "known_errors": ["Against 9 binding energies of H, O and small molecules on Ru, Rh and Ir, derived from measurements, the mean absolute error was 0.33 eV (29% of the mean size) in rev-vdW-DF2, 0.49 (43%) in r²SCAN+rVV10, 0.33 (29%) in optB88-vdW and 0.29 (25%) in RPBE. In rev-vdW-DF2, all of them were too strong. RPBE's error is mostly that of NH₃ and two alkanes, which it binds too weakly or not at all. In rev-vdW-DF2, 7 differences between them of over 0.2 eV (0.61 on average) were 25% off, and 100% had the right sign. So rev-vdW-DF2 missed our pass mark (0.2 eV and 25%, with differences under 50% off and 85% right in sign). Trends between faces are barely tested. No measured case had a halogen, a precursor or a large ligand, or was on Mo or a compound.", "That check is of clean faces. Among spectators only two values were checked, water's binding among O on Ru and CO's barrier to burning among O on Rh (with 0.44 of a layer, against the measured 0.5), and the mean absolute error was 0.18 eV (20% of the mean size) in rev-vdW-DF2, 0.33 (37%) in r²SCAN+rVV10, 0.18 (21%) in optB88-vdW and 0.27 (30%) in RPBE. These are too few for a pass.", "A lower arrangement may exist. A fragment that is no step's reactant has seldom had such a start.", "Of 161 random states and tops on covered faces, a search twice as long from another seed found one lower by over 0.1 eV for 29 (18%), by 1.12 eV at most, and only a higher one for 25. It found one for 1 of the 2 that had none.", "In 14 random cases with no spin in the narrower cells, VASP's r²SCAN+rVV10 gave the saddles' heights over their two ends within 0.008 eV of this program's on average (1.0% of their mean size), and 0.04 eV at worst."], "search": "The learned potential PET-MAD relaxed 32 starts. Another learned potential relaxed the lowest again, with more starts. DFT relaxed 3 of the proposed structures.", "reaction": "0.5 H2(g) → H*", "its_energy_eV": {"covered": {"rev-vdW-DF2": -0.36, "r²SCAN+rVV10": -0.47, "optB88-vdW": -0.39, "RPBE": -0.31, "range": "0.16 eV, 42% of their mean size (0.11 eV without RPBE)", "signs": "agree"}, "clean": {"rev-vdW-DF2": -0.57, "r²SCAN+rVV10": -0.64, "optB88-vdW": -0.55, "RPBE": -0.4}}, "rise_from_the_clean_face_eV": {"rev-vdW-DF2": 0.21, "r²SCAN+rVV10": 0.17, "optB88-vdW": 0.16, "RPBE": 0.1, "range": "0.11 eV, 69% of their mean size (0.05 eV without RPBE)", "signs": "agree"}, "in_rev-vdW-DF2": {"bonded": "H to 1 Al", "bonded_on_the_clean_face": "H to 1 Al and 2 Ti", "bonds_to_the_slab_Å": {"H1–Al(l)": [1.6]}, "bader_charge_e": -0.69, "work_function_eV": {"the_layer_alone": 4.4, "with_it": 4.51}, "wavenumbers_cm-1": "354 360 1770", "structure_Å": "H1 0.00 0.00 4.21; Al(l) -0.01 -0.86 2.85"}, "run_times": ["a search for a fragment's layers with the learned potential PET-MAD (114 atoms): 3,559 s on 16 vCPUs (AMD EPYC).", "anneals by molecular dynamics, and relaxations with a learned potential, and not DFT (105 atoms): 98 s on one shared H100.", "relaxations with a learned potential, and not DFT, 2 runs (105 to 106 atoms): 1 to 3 s each on one shared H100.", "rev-vdW-DF2 relaxation of a slab in our DFT code, 7 runs (105 to 106 atoms): 56 to 222 s each on 16 vCPUs (AMD EPYC, Intel Xeon).", "rev-vdW-DF2 single point on a slab in our DFT code, with a search for lower electronic states, 3 runs (105 to 106 atoms): 73 to 574 s each on 16 vCPUs (AMD EPYC, Intel Xeon).", "a search for a fragment's poses with the learned potential PET-MAD (106 atoms): 713 s on 16 vCPUs (Intel Xeon).", "r²SCAN+rVV10 single point on a slab in our DFT code, with a search for lower electronic states, 2 runs (105 to 106 atoms): 165 to 522 s each on 16 vCPUs (AMD EPYC, Intel Xeon).", "optB88-vdW single point on a slab in our DFT code, with a search for lower electronic states, 2 runs (105 to 106 atoms): 53 to 91 s each on 16 vCPUs (AMD EPYC, Intel Xeon).", "RPBE single point on a slab in our DFT code, with a search for lower electronic states, 2 runs (105 to 106 atoms): 33 to 49 s each on 16 vCPUs (AMD EPYC).", "rev-vdW-DF2 force constants of an adsorbate by finite differences in our DFT code (106 atoms): 99 s on 16 vCPUs (AMD EPYC)."]}